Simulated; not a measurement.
{"formula": "Rb2SeCl6", "space_group": "Fm-3m", "property": "infrared spectrum", "method": {"name": "r²SCAN+rVV10, from the harmonic vibrations at Γ and the Born charges, with the response to a field in r²SCAN", "program": "dft", "known_error": "In our tests of r²SCAN on 200 measured infrared and Raman lines of 41 crystals, half of the frequencies were within 1.6% and nine in ten within 7%, soft ones worst, but no intensity was compared with a measurement."}, "notes": ["By symmetry, the optical modes are A1g + Eg + 2T2g, seen in Raman spectra alone; 3T1u, seen in infrared spectra alone; and T1g + T2u, seen in neither.", "Only a few kinds of bond are examined in naming a mode's motion, so it may also stretch others.", "The lines are at their harmonic, transverse frequencies. Stability away from Γ wasn't calculated. Intensities are areas, averaged over directions and for a mole of the formula as it's written. A relative one has the largest as 100, and is null where symmetry forbids the line. Only the main shares of the kinetic energy are given.", "The remaining notes are on the crystal's structure and ground state.", "The gap of a halide in r²SCAN+rVV10 is typically 25 to 35% too narrow, by our tests."], "structure": {"cell": {"a": 9.92}, "sites": [["Rb", "8c", 0.25, 0.25, 0.25], ["Se", "4a", 0, 0, 0], ["Cl", "24e", 0.2432, 0, 0]], "relaxed_in": "r²SCAN+rVV10", "starting_structure": "a measured one from the Crystallography Open Database"}, "values": {"infrared_active_lines": 3, "strongest_line_cm-1": 268, "its_intensity_km_per_mol": 1559, "total_intensity_km_per_mol": 1729, "highest_polar_longitudinal_frequency_cm-1": 321, "lines": [{"frequency_cm-1": 50, "symmetry": "T1g", "relative_intensity": null, "raman_active": false, "kinetic_energy": "Cl 100%", "motion": "turns SeCl₆ groups"}, {"frequency_cm-1": 63, "symmetry": "T2g", "relative_intensity": null, "raman_active": true, "kinetic_energy": "Rb 98%"}, {"frequency_cm-1": 74, "symmetry": "T1u", "relative_intensity": 11, "raman_active": false, "kinetic_energy": "Rb 62%, Cl 25%"}, {"frequency_cm-1": 119, "symmetry": "T2u", "relative_intensity": null, "raman_active": false, "kinetic_energy": "Cl 100%", "motion": "bends SeCl₆ groups"}, {"frequency_cm-1": 161, "symmetry": "T1u", "relative_intensity": 0, "raman_active": false, "kinetic_energy": "Cl 89%", "motion": "bends SeCl₆ groups"}, {"frequency_cm-1": 164, "symmetry": "T2g", "relative_intensity": null, "raman_active": true, "kinetic_energy": "Cl 98%", "motion": "bends SeCl₆ groups"}, {"frequency_cm-1": 239, "symmetry": "Eg", "relative_intensity": null, "raman_active": true, "kinetic_energy": "Cl 100%", "motion": "stretches Se–Cl antisymmetrically"}, {"frequency_cm-1": 268, "symmetry": "T1u", "relative_intensity": 100, "raman_active": false, "kinetic_energy": "Se 59%, Cl 41%", "motion": "stretches Se–Cl antisymmetrically"}, {"frequency_cm-1": 291, "symmetry": "A1g", "relative_intensity": null, "raman_active": true, "kinetic_energy": "Cl 100%", "motion": "stretches Se–Cl symmetrically"}]}, "ground_state": {"method": "r²SCAN+rVV10", "program": "dft", "energy_above_hull_meV_per_atom": 0, "magnetic_order": "none"}, "notes_on_the_results": {"notes": ["The Born charges, as means over directions and each element's atoms, are 1.24 for Rb, 4.16 for Se and −1.11 for Cl. A line's dipole needn't follow from the mean Born charges, since their principal values run from −2.34 to −0.49 for Cl. A flat surface's strongest phonon polariton, at which the permittivity is −1, lies at 310 cm⁻¹."]}, "run_times": {"this_property": ["r²SCAN+rVV10 finite-difference Γ-point phonons with their ground state (9 atoms, 4×4×4 k-mesh): 18 s on 16 vCPUs (AMD EPYC).", "r²SCAN DFPT permittivity and Born charges with their ground state (9 atoms, 4×4×4 k-mesh, further k-points of its own for the field's response): 17 s on 4 vCPUs (AMD EPYC).", "Together these used 5.9 vCPU-minutes."]}}